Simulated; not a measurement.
{"formula": "Mg2Au3In", "space_group": "P4/mmm", "property": "Mössbauer parameters", "of": {"nucleus": "197Au"}, "method": {"name": "r²SCAN", "program": "dft", "known_error": "Those of linear gold(I) were 11 to 38% too small, and those of square-planar gold(III) up to 1.9 mm/s off, most of all where the measured one is near zero."}, "notes": ["Spin–orbit coupling is left out, which can move the gradients at and beside Au and In. In our tests it moved some heavy elements' by next to nothing, and Bi's in Bi₂Se₃ by over half.", "The line was fitted to shifts from −1.47 to +2.45 mm/s, so one outside that range may be further off."], "values": {"sites": {"Au1": {"isomer_shift_mm_per_s": null, "quadrupole_splitting_mm_per_s": -0.68, "Vzz_1e21_V_per_m2": -6.37, "asymmetry": 0, "Vzz_axis": "along c (towards a neighbouring Au)"}, "Au2": {"isomer_shift_mm_per_s": null, "quadrupole_splitting_mm_per_s": -0.47, "Vzz_1e21_V_per_m2": -4.46, "asymmetry": 0, "Vzz_axis": "along c (towards a neighbouring Au)"}}}, "structure": {"cell": {"a": 3.347, "c": 9.86}, "sites": [["Mg", "2g", 0, 0, 0.16], ["Au", "1c", 0.5, 0.5, 0], ["Au", "2h", 0.5, 0.5, 0.3138], ["In", "1b", 0, 0, 0.5]], "relaxed_in": "r²SCAN", "starting_structure": "a calculated one from the Alexandria database"}, "ground_state": {"method": "r²SCAN", "program": "dft", "energy_above_hull_meV_per_atom": 38, "magnetic_order": "none"}, "notes_on_the_results": {"notes": ["The parameters are for atoms at rest. Velocities are for the γ ray of 77.3 keV. The splitting has the sign of eQVzz, for the ground level's tabulated quadrupole moment Q of +547 mb (Stone, IAEA, INDC(NDS)-0833, 2021). A site's number counts its element's sites in the structure's order.", "At Au1 the isomer shift comes out as +3.98 mm/s.", "At Au2 the isomer shift comes out as +3.86 mm/s.", "By Löwdin's projections in the DFT code, Au1's d orbitals hold 9.82 electrons, and dxy + dx²−y² − (dxz + dyz)/2 − dz² is +0.01, with z along the axis of Vzz; Au2's d orbitals hold 9.77 electrons, and dxy + dx²−y² − (dxz + dyz)/2 − dz² is 0.00, with z along the axis of Vzz. These counts move charge from anions to cations, so they compare only between sites with like neighbours, and to about 0.03 electron. A positive imbalance makes Vzz more positive, but uneven p orbitals, which aren't counted, often outweigh it.", "The isomer shift is against a source in Pt, from the density at the nucleus by a straight line that is fitted to the measured shifts of 12 sites. It misses those by nearly a fifth of their range, so the shift isn't given as a value."]}, "run_times": {"this_property": ["r²SCAN single point with electric field gradients (6 atoms, 3,468 k-points): 65 s on 4 vCPUs (Intel Xeon).", "r²SCAN single point with electric field gradients on a coarser k-mesh as a check (6 atoms, 1,800 k-points): 42 s on 4 vCPUs (Intel Xeon).", "r²SCAN single point (6 atoms, 768 k-points): 12 s on 4 vCPUs (AMD EPYC).", "Together these used 7.9 vCPU-minutes."]}}